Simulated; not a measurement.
{"formula": "BaPd2AgIn4", "space_group": "R-3m", "property": "optical response and colour of a metal", "method": {"name": "r²SCAN", "program": "dft", "known_error": "In our tests on 21 metals, its reflectance near 633 nm missed the measured one by 4 percentage points in the median, but by 19 to 28 in copper, TiN and AuAl₂, and in an earlier test by 38 in VN."}, "notes": ["The spectrum is that of independent particles, without local fields or spin–orbit coupling. The free electrons' damping isn't calculated, but taken as 0.1 eV. The transitions between bands are smeared by 0.1 eV, and their lifetimes, which would smooth peaks and dips, are left out.", "A reflectance is a flat surface's at normal incidence, and the colour is that of its mirror reflection in daylight. They and ε are means over polarisations. The film is free-standing and has that mean ε, and the sunlight is AM1.5G. The sphere is far smaller than the wavelength, and a value for a range is a mean over photon energy. The dip is the lowest clear local minimum from 390 to 750 nm, and its place is only rough.", "The lowest plasmon is taken as the first energy at which ε₁ rises through zero with an ε₂ under 2, or under 5 if that zero is sharp. The strongest peak of energy loss can lie far higher. Over 8 eV ε₁ often grazes zero, so the plasmon can be many eV wide, and another zero could have counted. Its energy hasn't been tested against measurement."], "values": {"unscreened_plasma_energy_of_free_electrons_eV": 5.11, "least_unscreened_plasma_energy_over_polarisations_eV": 2.79, "polarisation_of_plasmon_and_onset": "across c", "lowest_plasmon_eV": 10.33, "interband_onset_eV": null, "reflectance_percent": {"450 nm": 42, "550 nm": 52, "633 nm": 59, "650 nm": 60}, "permittivity_at_633_nm": {"ε1": -5.2, "ε2": 12}, "dip_in_reflectance": {"wavelength_nm": 460, "reflectance_percent": 42}, "interband_ε2": {"0.5 eV": 63, "0.75 eV": 33, "1 eV": 18, "1.25 eV": 20, "1.5 eV": 17, "2 eV": 12, "3 eV": 11, "5 eV": 5.0}, "plasmonic_quality_−ε1/ε2_at_633_nm": 0.42, "colour_CIELAB": {"L*": 77, "a*": 4, "b*": 11, "C*": 11}, "sunlight_absorbed_by_an_opaque_piece_percent": 36, "daylight_through_a_10_nm_film_percent": 39, "width_of_hyperbolic_range_eV": 0.0, "absorption_of_a_small_sphere_in_water_um2_per_um3": {"400 to 700 nm": 24, "700 to 1350 nm": 5.0}, "mean_interband_ε2_from_800_to_2500_nm": 27}, "structure": {"cell": {"a": 4.638, "c": 31.096}, "sites": [["Ba", "3a", 0, 0, 0], ["Pd", "6c", 0, 0, 0.2247], ["Ag", "3b", 0, 0, 0.5], ["In", "6c", 0, 0, 0.1302], ["In", "6c", 0, 0, 0.4076]], "relaxed_in": "r²SCAN", "starting_structure": "a calculated one from the Alexandria database"}, "ground_state": {"method": "r²SCAN", "program": "dft", "energy_above_hull_meV_per_atom": 79, "magnetic_order": "none"}, "notes_on_the_results": {"notes": ["The free electrons' plasma energy is 5.11 eV (5.9 across c and 2.8 along c). The plasmon is given for light polarised across c, where the crystal conducts best. That polarisation's ε₁ first rises through zero at 2.69 eV, but with an ε₂ of 9.2 that is too damped to count as a plasmon. The lowest zero that is sharp, or has little loss, is the plasmon at 10.33 eV.", "Up to 8 eV, the mean ε₂ of the transitions between bands has a local peak of 11 at 3.0 eV. For light polarised across c, the ε₂ of the transitions between bands is already over 1 at 0.3 eV, the lowest energy that is looked at, so no onset is given. A clear window, in which it stays under 1 just above the plasmon, is looked for only where the plasmon lies under 5 eV.", "At 633 nm, depending on the polarisation, it reflects 60% across c and 55% along c, a contrast of 5 points.", "The absorption of a small sphere of it in water has no strong, clear peak between 0.5 and 5 eV, but rises to 83 μm² per μm³ by 5 eV. The sphere's plasmon needs ε₁ near −3.5 and a small ε₂.", "From 0.39 eV to 1.46 eV, ε₁ is negative for one polarisation and positive for another, and that is the widest of several such stretches. But to count as hyperbolic it has to be larger in size than ε₂ in both, and no such range is 0.05 eV wide. Within that stretch it comes nearest at 1.08 eV, where ε is −36 + 17i across c and 17 + 27i along c."]}, "run_times": {"this_property": ["r²SCAN single point with independent-particle optics (8 atoms, 392 k-points, 130 bands, k·p interpolation between the k-points): 2.5 min on 4 vCPUs (Intel Xeon)."]}}